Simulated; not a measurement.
{"formula": "Bi2AlS4I", "space_group": "C2/m", "property": "effective masses", "method": {"name": "r²SCAN+rVV10 without spin–orbit coupling or phonons, as the bare bands' conductivity masses, averaged over each edge's carriers at 300 K", "program": "The DFT code and BoltzTraP2 26.3.1", "known_error": "Without spin–orbit coupling, masses in compounds of Tl, Pb, Bi, Po or At can be far off, and in our tests on two lead chalcogenides were about four times the measured ones or more."}, "notes": ["A carrier's mass is the harmonic mean over directions.", "The distance to the next band is the least at one k-point, among the states within 0.1 eV of the edge.", "Spin–orbit coupling on its heavy atoms can change the masses markedly.", "Coordinates of k are in the reciprocal axes of the conventional cell.", "The remaining notes are on the crystal's structure and ground state.", "Without spin–orbit coupling, the gap in r²SCAN+rVV10 of a compound of Pb, Bi or Po can be far wider than the real one, as it is in PbTe and Bi₂Te₃.", "With spin–orbit coupling a gap in r²SCAN+rVV10 is usually too narrow, so it needn't be nearer the real one than the gap without."], "structure": {"cell": {"a": 12.049, "b": 3.821, "c": 9.902, "beta": 116.26}, "sites": [["Bi", "4i", 0.2098, 0, 0.7747], ["Al", "2a", 0, 0, 0], ["S", "4i", 0.1489, 0, 0.2555], ["S", "4i", 0.3904, 0, 0.056], ["I", "2d", 0, 0.5, 0.5]], "relaxed_in": "r²SCAN+rVV10", "starting_structure": "a calculated one, made by putting other elements into a structure from the Materials Project or the Crystallography Open Database and relaxing it with the learned potential PET-OMat"}, "values": {"electron_mass_mₑ": 0.45, "electron_masses_by_direction_mₑ": {"at 7° from the normal to the bc plane": 0.34, "along b": 0.42, "at 7° from c": 0.74}, "electron_mass_within_layers_mₑ": 0.39, "electron_density_of_states_mass_mₑ": 1.4, "effective_density_of_conduction_states_at_300_K_per_cm3": 4.2e+19, "conduction_bottom_at": "near k = (0.09, 0.4, 0.25)", "distance_to_the_next_conduction_band_eV": 0.26, "hole_mass_mₑ": 1.2, "hole_masses_by_direction_mₑ": {"along b": 0.42, "at 13° from the normal to the bc plane": 6.0, "at 13° from c": 20}, "hole_mass_within_layers_mₑ": 0.8, "hole_density_of_states_mass_mₑ": 3.3, "effective_density_of_valence_states_at_300_K_per_cm3": 1.5e+20, "valence_top_at": "zone-boundary point k = (1, 0, −0.5)", "distance_to_the_next_valence_band_eV": 0.07}, "ground_state": {"method": "r²SCAN+rVV10", "program": "dft", "energy_above_hull_meV_per_atom": 38, "magnetic_order": "none"}, "run_times": {"this_property": ["r²SCAN+rVV10 single point with band energies, 5 runs (8 atoms, 48 k-points): from 6 s (bands at 253 k-points) to 13 s (bands at 320 k-points) on 16 vCPUs, summing to 52 s.", "BoltzTraP2, band interpolation and Boltzmann transport (8 atoms, 4 bands, 582 irreducible k-points): 6 s on 4 vCPUs (AMD EPYC).", "Together these used 14 vCPU-minutes."]}}